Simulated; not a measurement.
{"formula": "YSnOSe2", "space_group": "P4/nmm", "property": "Bader charges", "method": {"name": "r²SCAN+rVV10, with Bader's analysis of the density", "program": "our DFT code", "known_error": "In our tests on over 100 crystals, our DFT code's and VASP's mean charges of an element differed by 0.01 e in the median, and by about 0.3 e at most, in perchlorates, where our DFT code's match a calculation with all the electrons."}, "notes": ["Sites are numbered by element in the order of the structure's list, and are given only where an element's atoms differ by 0.05 e or more.", "A Bader charge is not an oxidation state: in a salt it's usually smaller, and in an alloy it also counts how the atoms share the space.", "Our own script averages the atoms' charges, and gives any maximum of the density on a bond between two like atoms of a non-metal or metalloid to those atoms.", "Electrons between the atoms, as in an electride, count as an atom's unless the density has a maximum there.", "The values leave out spin–orbit coupling."], "structure": {"origin_choice": 2, "cell": {"a": 3.862, "c": 14.909}, "sites": [["Y", "2c", 0.25, 0.25, 0.0755], ["Sn", "2c", 0.25, 0.25, 0.6495], ["O", "2a", 0.75, 0.25, 0], ["Se", "2c", 0.25, 0.25, 0.3972], ["Se", "2c", 0.25, 0.25, 0.8196]], "relaxed_in": "r²SCAN+rVV10", "starting_structure": "a calculated one from the Alexandria database"}, "values": {"mean_charges_e": {"Y": 2.16, "Sn": 1.08, "O": -1.41, "Se": -0.91}, "charges_of_unlike_sites_e": {"Se1": -0.74, "Se2": -1.08}, "mean_basin_volumes_Å3": {"Y": 13.5, "Sn": 21.1, "O": 12.4, "Se": 32.0}}, "ground_state": {"method": "r²SCAN+rVV10", "program": "our DFT code", "energy_above_hull_meV_per_atom": 34, "magnetic_order": "none"}, "run_times": {"this_property": ["Our DFT code, r²SCAN+rVV10 single point with Bader charges (10 atoms, 392 k-points): 36 s on 4 vCPUs (AMD EPYC)."]}}